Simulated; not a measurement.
{"formula": "SmCo2P2", "space_group": "I4/mmm", "property": "plasma frequency and Fermi velocity", "method": {"name": "r²SCAN", "program": "Our DFT code and BoltzTraP2 26.3.1", "known_error": "In our tests on 28 metals, its plasma frequencies missed the measured ones by 13% in the median and were mostly too high, most of all in the magnets Fe and FeSn, at 1.7 and 2.6 times the measured."}, "notes": ["BoltzTraP2 interpolated the bands from 147 irreducible k-points. The sums over the Fermi surface are at 300 K, without spin–orbit coupling. The plasma frequency is Drude's, unscreened. All electrons are taken to have one mean free path λ, which isn't calculated. Correlations that make electrons heavier are left out.", "These are the figures of the magnetic order that is given, and can change much with that order.", "The remaining notes are on the crystal's structure and ground state.", "Sm is calculated as trivalent, with its 4f electrons held in the core, so their moment and levels are left out. Its PAW file is pslibrary's, regenerated with an added f projector that was set by agreement with VASP.", "r²SCAN can give a metal moments that are too large, or that the real one lacks, and can choose the wrong order."], "caution": "The crystal's structure or ground state is in some doubt; see the notes after the results.", "values": {"plasma_frequency_eV": 3.45, "rms_fermi_velocity_1e5_m_per_s": 4.04, "resistivity_times_mean_free_path_1e-16_ohm_m2": 17.7, "lowest_plasma_frequency_eV": 3.26, "highest_plasma_frequency_eV": 3.8, "resistivity_times_mean_free_path_along_best_axis_1e-16_ohm_m2": 15.9, "resistivity_times_mean_free_path_along_worst_axis_1e-16_ohm_m2": 18.7}, "structure": {"cell": {"a": 3.876, "c": 9.484}, "sites": [["Sm", "2a", 0, 0, 0], ["Co", "4d", 0, 0.5, 0.25], ["P", "4e", 0, 0, 0.367]], "relaxed_in": "r²SCAN", "starting_structure": "a calculated one from the Materials Project"}, "ground_state": {"method": "r²SCAN", "program": "our DFT code", "energy_above_hull_meV_per_atom": 0, "magnetic_order_without_4f_moments": "antiferromagnetic", "kind_of_order_is_decided_in_this_method": false}, "notes_on_the_results": {"notes": ["The plasma frequency is 3.26 eV in the ab plane and 3.80 along c, with a root mean square of 3.45.", "The resistivity times λ is 18.7 × 10⁻¹⁶ Ω m² in the ab plane and 15.9 along c, with a harmonic mean of 17.7.", "The remaining notes are on the crystal's structure and ground state.", "Learned potentials relaxed some other structures of this formula and put them higher, and DFT didn't calculate them, so one may still be lower.", "The magnetic order is undecided, since the lowest states are too close to rank with confidence."]}, "run_times": {"this_property": ["Our DFT code, r²SCAN single point with band energies, 3 runs (10 atoms, 600 k-points, spin-polarised): from 11 s (bands at 60 k-points) to 26 s (bands at 320 k-points) on 16 vCPUs (AMD EPYC), summing to 52 s.", "BoltzTraP2, band interpolation and Boltzmann transport, 2 runs (10 atoms, 8 bands): 6 s (60 irreducible k-points) and 6 s (147 irreducible k-points) on 4 vCPUs (AMD EPYC).", "Together these used 15 vCPU-minutes."]}}